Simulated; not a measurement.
{"formula": "Bi2Ti4O11", "space_group": "C2/c", "property": "elastic stiffness", "method": {"name": "r²SCAN, from the stresses under strains of about 1% with the atoms relaxed, at 0 K", "program": "dft", "known_error": "In our tests of r²SCAN on semiconductors and insulators without moments, the bulk modulus was typically 6% from the measured one (167 crystals), and the shear modulus 4%, mostly too high (57)."}, "notes": ["The constants are the independent ones, in Voigt's notation, with x along a and y in the plane of a and b.", "The first three moduli are a polycrystal's, as Hill's means of Reuss's and Voigt's bounds, and they give the sound speeds and the Debye temperature. The hydrostatic bulk modulus is a single crystal's, in the limit of zero pressure. The minimum conductivity is Cahill's estimate of what vibrations alone would carry in the same solid fully disordered, at high temperature, and isn't the crystal's.", "An elastically stable crystal can still have unstable vibrations.", "The values leave out spin–orbit coupling."], "structure": {"cell": {"a": 14.673, "b": 3.805, "c": 15, "beta": 93.01}, "sites": [["Bi", "8f", 0.1788, 0.1717, 0.3197], ["Ti", "8f", 0.0522, 0.2508, 0.6403], ["Ti", "8f", 0.1464, 0.26, 0.0171], ["O", "4e", 0, 0.7718, 0.25], ["O", "8f", 0.054, 0.2496, 0.9254], ["O", "8f", 0.0786, 0.2519, 0.1285], ["O", "8f", 0.1376, 0.2469, 0.5345], ["O", "8f", 0.1839, 0.259, 0.7228], ["O", "8f", 0.2308, 0.2335, 0.9171]], "relaxed_in": "r²SCAN", "starting_structure": "a measured one from the Crystallography Open Database"}, "values": {"bulk_modulus_GPa": 125, "shear_modulus_GPa": 67.7, "young_modulus_GPa": 172, "poisson_ratio": 0.27, "elastically_stable": true, "elastic_constants_GPa": {"C11": 208, "C12": 90.2, "C13": 71.7, "C22": 254, "C23": 84.0, "C33": 191, "C44": 83.4, "C55": 63.7, "C66": 59.7, "C15": -3.8, "C25": -16.7, "C35": -5.5, "C46": 2.3}, "density_g_per_cm3": 6.24, "hydrostatic_bulk_modulus_GPa": 124, "bulk_modulus_bounds_GPa": [124, 127], "shear_modulus_bounds_GPa": [66.9, 68.5], "universal_anisotropy_index": 0.15, "bulk_over_shear_modulus": 1.85, "young_moduli_along_x_y_z_GPa": [166, 195, 153], "linear_compressibilities_along_x_y_z_per_TPa": [2.84, 1.87, 3.38], "longitudinal_sound_speed_km_per_s": 5.88, "transverse_sound_speed_km_per_s": 3.29, "mean_sound_speed_km_per_s": 3.67, "debye_temperature_K": 473, "minimum_lattice_thermal_conductivity_W_per_m_K": 1.3}, "measured": ["Measured: density 6.1 g/cm³ (single crystal, pycnometric)."], "ground_state": {"method": "r²SCAN", "program": "dft", "energy_above_hull_meV_per_atom": 0, "magnetic_order": "none"}, "notes_on_the_results": {"notes": ["The remaining notes are on the crystal's structure and ground state.", "Without spin–orbit coupling, a wide gap in r²SCAN of an oxide of Bi is typically within about 10% of the measured edge of absorption."]}, "run_times": {"this_property": ["r²SCAN relaxation in a fixed cell for the elastic constants, 9 runs (34 atoms, 54 k-points): from 24 s (4 steps) to 72 s (7 steps) on 16 vCPUs (AMD EPYC), summing to 7.7 min."]}}